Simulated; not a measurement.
{"formula": "YbAl2Ge2", "space_group": "P-3m1", "property": "surface energy and work function", "of": {"face": "(1 0 -1 0)", "terminations": ["Yb, with AlGe at 1.21 Å beneath it as cut", "AlGe, with AlGe at 1.21 Å beneath it as cut"]}, "method": {"name": "r²SCAN on a slab", "program": "dft", "known_error": "In our r²SCAN tests, work functions were 0.2 eV too low on average and up to 0.7 (37 faces of 16 crystals), and five elements' mean surface energies within 21% of measurement; compounds' are untested."}, "notes": ["The surface stress is rough: in our test on one face of a metal, it went from 0.8 to 1.9 N/m with the mesh and the thickness.", "The cut breaks 10.4 Yb–Al (3.49 Å), 10.4 Yb–Ge (2.98 Å) and 7.0 Al–Ge (2.53 Å) bonds per nm², besides 3.5 Al–Al (3.04 Å) contacts, for the two new faces together.", "The slab's two sides differ, so its energy and stress are their means, and any pair of numbers is in the order of the terminations.", "The slab is bare and stoichiometric. A learned potential (PET-OMat) chose its cut and starting positions, from which r²SCAN relaxed it, with its middle held. A reconstruction may have been missed, and no other thickness was tried.", "The values leave out spin–orbit coupling.", "The remaining notes are on the crystal's structure and ground state.", "r²SCAN binds trivalent Yb too weakly, by about 0.6 eV for each Yb atom beyond its usual error, and divalent YbCl₂ by 0.4, in our tests against measurement. It also puts Yb's filled 4f levels too high, which narrows the gap of a compound of divalent Yb or closes it."], "caution": "The crystal's structure or ground state is in some doubt; see the notes after the results.", "structure": {"cell": {"a": 4.179, "c": 6.878}, "sites": [["Yb", "1a", 0, 0, 0], ["Al", "2d", "1/3", "2/3", 0.3661], ["Ge", "2d", "1/3", "2/3", 0.7446]], "relaxed_in": "r²SCAN", "starting_structure": "a measured one from the Crystallography Open Database", "slab": {"atoms": 20, "thickness_A": 14.5, "surface_cell": {"a": 4.18, "b": 6.88, "gamma": 90.0}}}, "values": {"mean_surface_energy_J_per_m2": 1.14, "work_function_eV": [2.93, 5.0], "mean_tensile_surface_stress_averaged_over_directions_N_per_m": 0.7, "outer_atoms_move_out_from_slab_middle_A": [{"Yb": -0.21}, {"Al": -0.36, "Ge": 0.11}]}, "ground_state": {"method": "r²SCAN", "program": "dft", "energy_above_hull_meV_per_atom": 0, "magnetic_order": "none"}, "notes_on_the_results": {"notes": ["Another cut of this face gives 1.12 J/m².", "The remaining notes are on the crystal's structure and ground state.", "Spin–orbit coupling takes the ground state's density of states at the Fermi level from 0.36 to 1.95 per eV per atom. So large a change may come from a sharp peak, and is then unreliable."]}, "run_times": {"this_property": ["The learned potential PET-OMat, first guess at the structure, which DFT may not use (5 atoms): 8 s on 4 vCPUs (Intel Xeon).", "The learned potential PET-OMat, screening and relaxations of candidate slabs, 3 runs (at most 112 atoms): from 28 s (1 face) to 3.7 min (12 faces) on 16 vCPUs (AMD EPYC), summing to 4.8 min.", "r²SCAN relaxation in a fixed cell, 4 runs (cell with vacuum): from 6 s (10 atoms, 81 k-points, 4 steps) to 44 s (40 atoms, 25 k-points, 6 steps) on 16 vCPUs (AMD EPYC), summing to 2.2 min.", "r²SCAN single point, 4 runs: from 24 s (10 atoms, 882 k-points) to 45 s (30 atoms, 78 k-points, cell with vacuum) on 16 vCPUs, summing to 2.0 min.", "r²SCAN single point, 4 runs: from 11 s (10 atoms, 169 k-points, cell with vacuum) to 37 s (5 atoms, 1,872 k-points) on 4 vCPUs (AMD EPYC), summing to 84 s.", "Together these used 2.5 vCPU-hours.", "These runs were for 4 cuts of its faces together."]}}